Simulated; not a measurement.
{"formula": "SrCa2Ga2", "space_group": "C2/m", "property": "plasma frequency and Fermi velocity", "method": {"name": "r²SCAN", "program": "The DFT code and BoltzTraP2 26.3.1", "known_error": "In our tests on 28 metals, its plasma frequencies missed the measured ones by 13% in the median and were mostly too high, most of all in the magnets Fe and FeSn, at 1.7 and 2.6 times the measured."}, "notes": ["BoltzTraP2 interpolated the bands from 1074 irreducible k-points. The sums over the Fermi surface are at 300 K, without spin–orbit coupling. The plasma frequency is Drude's, unscreened. All electrons are taken to have one mean free path λ, which isn't calculated. Correlations that make electrons heavier are left out.", "These are the figures of the magnetic order that is given, and can change much with that order."], "caution": "The crystal's structure or ground state is in some doubt; see the notes after the results.", "structure": {"cell": {"a": 12.057, "b": 4.423, "c": 6.121, "beta": 100.63}, "sites": [["Sr", "2a", 0, 0, 0], ["Ca", "4i", 0.3429, 0, 0.4053], ["Ga", "4i", 0.2724, 0, 0.8918]], "relaxed_in": "r²SCAN", "starting_structure": "a calculated one from the Alexandria database"}, "values": {"plasma_frequency_eV": 2.48, "rms_fermi_velocity_1e5_m_per_s": 3.66, "resistivity_times_mean_free_path_1e-16_ohm_m2": 31.5, "lowest_plasma_frequency_eV": 2.25, "highest_plasma_frequency_eV": 2.83, "resistivity_times_mean_free_path_along_best_axis_1e-16_ohm_m2": 24.3, "resistivity_times_mean_free_path_along_worst_axis_1e-16_ohm_m2": 39.8, "spin_polarisation_of_current_percent": 19}, "ground_state": {"method": "r²SCAN", "program": "dft", "energy_above_hull_meV_per_atom": 68, "magnetic_order": "ferromagnetic", "kind_of_order_is_decided_in_this_method": false}, "notes_on_the_results": {"notes": ["The plasma frequency is 2.83 eV at 12° from [101], 2.32 at 25° from [10−1] and 2.25 along b, with a root mean square of 2.48.", "The resistivity times λ is 24.3 × 10⁻¹⁶ Ω m² at 3° from [101], 34.6 at 21° from c and 39.8 along b, with a harmonic mean of 31.5.", "The mean plasma frequency is 1.91 eV for the majority spin and 1.58 eV for the minority spin, which add in squares. In these sums the two spins have 0.38 and 0.18 states per eV and atom, with root-mean-square velocities of 3.43 and 4.11 × 10⁵ m/s. With one relaxation time, the current's spin polarisation is 19%, in favour of the majority spin.", "The remaining notes are on the crystal's structure and ground state.", "The magnetic order is undecided, since no order with opposed spins was tried. DFT often gives a metal weak moments that the real one lacks, so this one's may not be real."]}, "run_times": {"this_property": ["r²SCAN single point with band energies, 5 runs (5 atoms, 576 k-points, spin-polarised): from 24 s (bands at 146 k-points) to 37 s (bands at 384 k-points) on 16 vCPUs (AMD EPYC), summing to 2.5 min.", "BoltzTraP2, band interpolation and Boltzmann transport, 3 runs (5 atoms, 8 bands): from 4 s (146 irreducible k-points) to 7 s (1,074 irreducible k-points) on 4 vCPUs (Intel Xeon), summing to 15 s.", "Together these used 40 vCPU-minutes."]}}